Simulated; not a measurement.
{"material": "amorphous Sn₀.₇La₀.₃O₁.₈₅ on 4H-SiC", "family": "amorphous insulators on GaN and silicon carbide", "design": {"channel": "4H-SiC", "host": "Sn", "guest": "La", "share": 0.3, "nitrogen": 0}, "what": "one periodic stack of amorphous Sn₀.₇La₀.₃O₁.₈₅ and 4H-SiC(0001), with two interfaces", "formula": "La10Sn24C120H24O75Si120", "method": "Quenched from the melt with the learned potential PET-MAD, and partly relaxed in r²SCAN with the channel's inner planes held. The barriers use this stack's line-up, HSE06 edges for the channel, and dielectric-dependent PBE0 edges for the vibrating glass. The channel is two mirrored halves, whose backs are capped with hydrogen and face each other across a gap.", "check_against_measurements": {"summary": "Barriers for holes were compared with 18 photoemission values from three groups, mostly of simple oxides on GaN. A change of insulator within one group's values was 0.63 eV off, against 1.03 eV for predicting no change, but among the metal oxides alone it was hardly better than predicting no change. Barriers for electrons failed the same check (1.6 eV off, no better than no change), and oxynitrides, the interface's own dipole and the other properties are unchecked.", "properties": {"barrier for holes": {"bar": "missed, with an error in a change of 0.63 eV, where 0.5 was allowed and predicting no change gives 1.03", "least_change_taken_as_resolved": "0.65 eV"}}, "failed": {"barrier for electrons": "an error in a change of 1.63 eV, against a bar of 0.50 and 1.60 for predicting no change"}}, "known_limit": "Against 12 measured cases on GaN and SiC, ten of this method's conduction edges were within about 0.8 eV, as often high as low. MgO's was about 3 eV too low, and that of an oxide of Al and Ti 1.5 eV too high. So a change in the barrier for electrons between insulators was no better than predicting none.", "caveats": ["By our own rule, a cell is partly crystallised if its cations' strongest Bragg peak is over half a perfect crystal's. Glassy ones have 0.15 to 0.4 of it, and some lie between.", "The hybrid's gaps of these glasses can miss those of real films by about 2 eV either way. Silica's is 9.9 eV against a measured 8.9 (Afanas'ev and Stesmans, 2000), and MgO's barriers on GaN are 2.3 eV for holes and 0.1 for electrons, against a measured 1.2 and 2.8 (Supardan and colleagues, 2019)."], "quench_ps": 13.8, "partly_crystallised": false, "strongest_bragg_peak_of_the_cations": 0.279, "barriers_ev": {"electrons": -1.495, "holes": 2.205}, "r2scan_gap_at_one_k_point_ev": 1.194, "largest_force_left_ev_angstrom": 0.093, "structure_from_learned_potential": {"lattice_angstrom": [[9.228, 5.328, 0.0], [-9.228, 5.328, 0.0], [0.0, 0.0, 44.882]], "sites_fractional": [["Si", 0.9981, 0.4997, 0.6114], ["Si", 0.1674, 0.8332, 0.6093], ["Si", 0.9986, 0.9966, 0.6106], ["Si", 0.1644, 0.3311, 0.6104], ["Si", 0.3349, 0.6652, 0.6123], ["Si", 0.3276, 0.1612, 0.6089], ["Si", 0.4934, 0.4915, 0.6132], ["Si", 0.6629, 0.8323, 0.6127], ["Si", 0.4975, 0.9988, 0.6096], ["Si", 0.6633, 0.3275, 0.6109], ["Si", 0.8353, 0.665, 0.612], ["Si", 0.833, 0.1633, 0.6105], ["C", 0.1671, 0.6648, 0.5973], ["C", 0.3322, 0.9983, 0.5956], ["C", 0.1642, 0.1655, 0.5959], ["C", 0.3325, 0.4984, 0.5973], ["C", 0.4977, 0.8319, 0.597], ["C", 0.4973, 0.3294, 0.597], ["C", 0.6638, 0.6625, 0.5992], ["C", 0.831, 0.9968, 0.5968], ["C", 0.6662, 0.1636, 0.5964], ["C", 0.8305, 0.4966, 0.5971], ["C", 0.9995, 0.8302, 0.5962], ["C", 0.9984, 0.3327, 0.5972], ["Si", 0.1668, 0.6661, 0.5549], ["Si", 0.3331, 0.9996, 0.5539], ["Si", 0.1661, 0.1666, 0.5543], ["Si", 0.3336, 0.5, 0.5551], ["Si", 0.4997, 0.8329, 0.5549], ["Si", 0.4997, 0.3334, 0.5548], ["Si", 0.666, 0.6658, 0.5559], ["Si", 0.8325, 0.9991, 0.5549], ["Si", 0.6668, 0.1661, 0.5545], ["Si", 0.8328, 0.4996, 0.555], ["Si", 0.9995, 0.8325, 0.5545], ["Si", 0.9997, 0.3333, 0.5548], ["C", 0.1667, 0.5, 0.5406], ["C", 0.3333, 0.8333, 0.5406], ["C", 0.1667, 1.0, 0.5406], ["C", 0.3333, 0.3333, 0.5406], ["C", 0.5, 0.6667, 0.5406], ["C", 0.5, 0.1667, 0.5406], ["C", 0.6667, 0.5, 0.5406], ["C", 0.8333, 0.8333, 0.5406], ["C", 0.6667, 1.0, 0.5406], ["C", 0.8333, 0.3333, 0.5406], ["C", 0.0, 0.6667, 0.5406], ["C", 0.0, 0.1667, 0.5406], ["Si", 0.1667, 0.5, 0.4984], ["Si", 0.3333, 0.8333, 0.4984], ["Si", 0.1667, 1.0, 0.4984], ["Si", 0.3333, 0.3333, 0.4984], ["Si", 0.5, 0.6667, 0.4984], ["Si", 0.5, 0.1667, 0.4984], ["Si", 0.6667, 0.5, 0.4984], ["Si", 0.8333, 0.8333, 0.4984], ["Si", 0.6667, 1.0, 0.4984], ["Si", 0.8333, 0.3333, 0.4984], ["Si", 0.0, 0.6667, 0.4984], ["Si", 0.0, 0.1667, 0.4984], ["C", 0.1667, 0.6667, 0.4843], ["C", 0.3333, 0.0, 0.4843], ["C", 0.1667, 0.1667, 0.4843], ["C", 0.3333, 0.5, 0.4843], ["C", 0.5, 0.8333, 0.4843], ["C", 0.5, 0.3333, 0.4843], ["C", 0.6667, 0.6667, 0.4843], ["C", 0.8333, 0.0, 0.4843], ["C", 0.6667, 0.1667, 0.4843], ["C", 0.8333, 0.5, 0.4843], ["C", 0.0, 0.8333, 0.4843], ["C", 0.0, 0.3333, 0.4843], ["Si", 0.1667, 0.6667, 0.4423], ["Si", 0.3333, 0.0, 0.4423], ["Si", 0.1667, 0.1667, 0.4423], ["Si", 0.3333, 0.5, 0.4423], ["Si", 0.5, 0.8333, 0.4423], ["Si", 0.5, 0.3333, 0.4423], ["Si", 0.6667, 0.6667, 0.4423], ["Si", 0.8333, 0.0, 0.4423], ["Si", 0.6667, 0.1667, 0.4423], ["Si", 0.8333, 0.5, 0.4423], ["Si", 0.0, 0.8333, 0.4423], ["Si", 0.0, 0.3333, 0.4423], ["C", 1.0, 0.5, 0.4284], ["C", 0.1667, 0.8333, 0.4284], ["C", 0.0, 0.0, 0.4284], ["C", 0.1667, 0.3333, 0.4284], ["C", 0.3333, 0.6667, 0.4284], ["C", 0.3333, 0.1667, 0.4284], ["C", 0.5, 0.5, 0.4284], ["C", 0.6667, 0.8333, 0.4284], ["C", 0.5, 1.0, 0.4284], ["C", 0.6667, 0.3333, 0.4284], ["C", 0.8333, 0.6667, 0.4284], ["C", 0.8333, 0.1667, 0.4284], ["Si", 1.0, 0.5, 0.3862], ["Si", 0.1667, 0.8333, 0.3862], ["Si", 0.0, 0.0, 0.3862], ["Si", 0.1667, 0.3333, 0.3862], ["Si", 0.3333, 0.6667, 0.3862], ["Si", 0.3333, 0.1667, 0.3862], ["Si", 0.5, 0.5, 0.3862], ["Si", 0.6667, 0.8333, 0.3862], ["Si", 0.5, 1.0, 0.3862], ["Si", 0.6667, 0.3333, 0.3862], ["Si", 0.8333, 0.6667, 0.3862], ["Si", 0.8333, 0.1667, 0.3862], ["C", 0.1667, 0.6667, 0.3721], ["C", 0.3333, 0.0, 0.3721], ["C", 0.1667, 0.1667, 0.3721], ["C", 0.3333, 0.5, 0.3721], ["C", 0.5, 0.8333, 0.3721], ["C", 0.5, 0.3333, 0.3721], ["C", 0.6667, 0.6667, 0.3721], ["C", 0.8333, 0.0, 0.3721], ["C", 0.6667, 0.1667, 0.3721], ["C", 0.8333, 0.5, 0.3721], ["C", 0.0, 0.8333, 0.3721], ["C", 0.0, 0.3333, 0.3721], ["H", 0.1667, 0.6667, 0.3483], ["H", 0.3333, 0.0, 0.3483], ["H", 0.1667, 0.1667, 0.3483], ["H", 0.3333, 0.5, 0.3483], ["H", 0.5, 0.8333, 0.3483], ["H", 0.5, 0.3333, 0.3483], ["H", 0.6667, 0.6667, 0.3483], ["H", 0.8333, 0.0, 0.3483], ["H", 0.6667, 0.1667, 0.3483], ["H", 0.8333, 0.5, 0.3483], ["H", 0.0, 0.8333, 0.3483], ["H", 0.0, 0.3333, 0.3483], ["Si", 0.0021, 0.5036, 0.9989], ["Si", 0.1687, 0.8394, 0.9993], ["Si", 0.0008, 0.999, 0.0009], ["Si", 0.1673, 0.3382, 0.9976], ["Si", 0.3383, 0.6697, 0.0008], ["Si", 0.3353, 0.1659, 0.9991], ["Si", 0.5014, 0.5022, 0.001], ["Si", 0.6688, 0.8348, 0.9996], ["Si", 0.4998, 0.0006, 0.0004], ["Si", 0.6672, 0.3355, 0.0008], ["Si", 0.8359, 0.6698, 0.0011], ["Si", 0.8317, 0.1685, 1.0], ["C", 0.1686, 0.6692, 0.0128], ["C", 0.3346, 0.0012, 0.0144], ["C", 0.1691, 0.1713, 0.0128], ["C", 0.333, 0.5005, 0.0141], ["C", 0.5029, 0.8357, 0.0142], ["C", 0.5009, 0.3347, 0.0139], ["C", 0.668, 0.669, 0.0145], ["C", 0.8332, 0.0022, 0.0139], ["C", 0.6661, 0.1684, 0.0142], ["C", 0.8354, 0.501, 0.0138], ["C", 0.0019, 0.8339, 0.0151], ["C", 0.0007, 0.3361, 0.0128], ["Si", 0.1667, 0.667, 0.0556], ["Si", 0.3332, 0.0001, 0.056], ["Si", 0.1674, 0.1681, 0.0553], ["Si", 0.3327, 0.4994, 0.056], ["Si", 0.5006, 0.8337, 0.0561], ["Si", 0.4999, 0.3332, 0.056], ["Si", 0.6669, 0.6674, 0.0562], ["Si", 0.833, 0.0002, 0.0559], ["Si", 0.6664, 0.1668, 0.0562], ["Si", 0.834, 0.5, 0.0561], ["Si", 0.0006, 0.8335, 0.0564], ["Si", 0.0005, 0.3339, 0.0555], ["C", 0.1667, 0.5, 0.07], ["C", 0.3333, 0.8333, 0.07], ["C", 0.1667, 1.0, 0.07], ["C", 0.3333, 0.3333, 0.07], ["C", 0.5, 0.6667, 0.07], ["C", 0.5, 0.1667, 0.07], ["C", 0.6667, 0.5, 0.07], ["C", 0.8333, 0.8333, 0.07], ["C", 0.6667, 1.0, 0.07], ["C", 0.8333, 0.3333, 0.07], ["C", 0.0, 0.6667, 0.07], ["C", 0.0, 0.1667, 0.07], ["Si", 0.1667, 0.5, 0.1122], ["Si", 0.3333, 0.8333, 0.1122], ["Si", 0.1667, 1.0, 0.1122], ["Si", 0.3333, 0.3333, 0.1122], ["Si", 0.5, 0.6667, 0.1122], ["Si", 0.5, 0.1667, 0.1122], ["Si", 0.6667, 0.5, 0.1122], ["Si", 0.8333, 0.8333, 0.1122], ["Si", 0.6667, 1.0, 0.1122], ["Si", 0.8333, 0.3333, 0.1122], ["Si", 0.0, 0.6667, 0.1122], ["Si", 0.0, 0.1667, 0.1122], ["C", 0.1667, 0.6667, 0.1263], ["C", 0.3333, 0.0, 0.1263], ["C", 0.1667, 0.1667, 0.1263], ["C", 0.3333, 0.5, 0.1263], ["C", 0.5, 0.8333, 0.1263], ["C", 0.5, 0.3333, 0.1263], ["C", 0.6667, 0.6667, 0.1263], ["C", 0.8333, 0.0, 0.1263], ["C", 0.6667, 0.1667, 0.1263], ["C", 0.8333, 0.5, 0.1263], ["C", 0.0, 0.8333, 0.1263], ["C", 0.0, 0.3333, 0.1263], ["Si", 0.1667, 0.6667, 0.1683], ["Si", 0.3333, 0.0, 0.1683], ["Si", 0.1667, 0.1667, 0.1683], ["Si", 0.3333, 0.5, 0.1683], ["Si", 0.5, 0.8333, 0.1683], ["Si", 0.5, 0.3333, 0.1683], ["Si", 0.6667, 0.6667, 0.1683], ["Si", 0.8333, 0.0, 0.1683], ["Si", 0.6667, 0.1667, 0.1683], ["Si", 0.8333, 0.5, 0.1683], ["Si", 0.0, 0.8333, 0.1683], ["Si", 0.0, 0.3333, 0.1683], ["C", 1.0, 0.5, 0.1822], ["C", 0.1667, 0.8333, 0.1822], ["C", 0.0, 0.0, 0.1822], ["C", 0.1667, 0.3333, 0.1822], ["C", 0.3333, 0.6667, 0.1822], ["C", 0.3333, 0.1667, 0.1822], ["C", 0.5, 0.5, 0.1822], ["C", 0.6667, 0.8333, 0.1822], ["C", 0.5, 1.0, 0.1822], ["C", 0.6667, 0.3333, 0.1822], ["C", 0.8333, 0.6667, 0.1822], ["C", 0.8333, 0.1667, 0.1822], ["Si", 1.0, 0.5, 0.2244], ["Si", 0.1667, 0.8333, 0.2244], ["Si", 0.0, 0.0, 0.2244], ["Si", 0.1667, 0.3333, 0.2244], ["Si", 0.3333, 0.6667, 0.2244], ["Si", 0.3333, 0.1667, 0.2244], ["Si", 0.5, 0.5, 0.2244], ["Si", 0.6667, 0.8333, 0.2244], ["Si", 0.5, 1.0, 0.2244], ["Si", 0.6667, 0.3333, 0.2244], ["Si", 0.8333, 0.6667, 0.2244], ["Si", 0.8333, 0.1667, 0.2244], ["C", 0.1667, 0.6667, 0.2385], ["C", 0.3333, 0.0, 0.2385], ["C", 0.1667, 0.1667, 0.2385], ["C", 0.3333, 0.5, 0.2385], ["C", 0.5, 0.8333, 0.2385], ["C", 0.5, 0.3333, 0.2385], ["C", 0.6667, 0.6667, 0.2385], ["C", 0.8333, 0.0, 0.2385], ["C", 0.6667, 0.1667, 0.2385], ["C", 0.8333, 0.5, 0.2385], ["C", 0.0, 0.8333, 0.2385], ["C", 0.0, 0.3333, 0.2385], ["H", 0.1667, 0.6667, 0.2623], ["H", 0.3333, 0.0, 0.2623], ["H", 0.1667, 0.1667, 0.2623], ["H", 0.3333, 0.5, 0.2623], ["H", 0.5, 0.8333, 0.2623], ["H", 0.5, 0.3333, 0.2623], ["H", 0.6667, 0.6667, 0.2623], ["H", 0.8333, 0.0, 0.2623], ["H", 0.6667, 0.1667, 0.2623], ["H", 0.8333, 0.5, 0.2623], ["H", 0.0, 0.8333, 0.2623], ["H", 0.0, 0.3333, 0.2623], ["Sn", 0.2222, 0.726, 0.7382], ["O", 0.8529, 0.6666, 0.6483], ["O", 0.8337, 0.5143, 0.7971], ["Sn", 0.7972, 0.7169, 0.8856], ["O", 0.2745, 0.0463, 0.8198], ["La", 0.65, 0.4609, 0.6894], ["O", 0.8418, 0.0804, 0.7736], ["O", 0.1698, 0.8471, 0.9633], ["O", 0.9211, 0.922, 0.8948], ["Sn", 0.8837, 0.6769, 0.7477], ["O", 0.6741, 0.3377, 0.9632], ["O", 0.9888, 0.9475, 0.809], ["O", 0.1399, 0.3485, 0.8068], ["O", 0.626, 0.7686, 0.8958], ["O", 0.0415, 0.2463, 0.8735], ["O", 0.7782, 0.3405, 0.9117], ["O", 0.6673, 0.224, 0.7733], ["O", 0.2722, 0.6312, 0.7785], ["O", 0.9489, 0.4052, 0.8406], ["O", 0.3825, 0.5583, 0.8398], ["O", 0.4181, 0.7554, 0.7231], ["Sn", 0.0455, 0.6857, 0.6748], ["O", 0.493, 0.0128, 0.6465], ["O", 0.3537, 0.6707, 0.9643], ["Sn", 0.9812, 0.0984, 0.7386], ["O", 0.8214, 0.1708, 0.9634], ["O", 0.3574, 0.5303, 0.9154], ["O", 0.001, 0.5088, 0.648], ["O", 0.0791, 0.4912, 0.8939], ["O", 0.1554, 0.6066, 0.6979], ["La", 0.4009, 0.324, 0.9216], ["Sn", 0.8241, 0.5195, 0.9373], ["Sn", 0.1246, 0.7092, 0.8787], ["O", 0.9393, 0.6542, 0.9045], ["Sn", 0.6571, 0.941, 0.8709], ["O", 0.3473, 0.1611, 0.9633], ["Sn", 0.677, 0.1545, 0.6732], ["O", 0.3179, 0.9216, 0.7613], ["O", 0.9872, 0.7607, 0.854], ["La", 0.0986, 0.048, 0.8571], ["O", 0.4002, 0.2212, 0.6976], ["La", 0.5923, 0.0044, 0.7476], ["O", 0.9161, 0.8829, 0.7383], ["La", 0.98, 0.1067, 0.9292], ["O", 0.3386, 0.6673, 0.6487], ["O", 0.248, 0.7514, 0.9165], ["La", 0.8397, 0.878, 0.6832], ["O", 0.0104, 0.5767, 0.7466], ["La", 0.017, 0.3542, 0.6908], ["O", 0.6159, 0.665, 0.6978], ["Sn", 0.5454, 0.6697, 0.9358], ["O", 0.5018, 0.0023, 0.9639], ["Sn", 0.8716, 0.2912, 0.8774], ["O", 0.1747, 0.146, 0.7602], ["O", 0.1595, 0.3282, 0.6469], ["O", 0.5855, 0.3242, 0.8275], ["O", 0.1857, 0.864, 0.7037], ["La", 0.458, 0.1051, 0.8531], ["Sn", 0.1539, 0.4351, 0.8465], ["O", 0.7965, 0.0587, 0.712], ["Sn", 0.3862, 0.7305, 0.8159], ["O", 0.7907, 0.9242, 0.8436], ["O", 0.8345, 0.6652, 0.9652], ["La", 0.9377, 0.367, 0.784], ["Sn", 0.496, 0.4483, 0.8375], ["O", 0.4705, 0.4644, 0.6497], ["O", 0.308, 0.1433, 0.6456], ["O", 0.7865, 0.3273, 0.6987], ["O", 0.197, 0.652, 0.8414], ["O", 0.4785, 0.1203, 0.9123], ["Sn", 0.4337, 0.6532, 0.6856], ["O", 0.1832, 0.8441, 0.6463], ["O", 0.0035, 0.5123, 0.9608], ["O", 0.0407, 0.7706, 0.7816], ["O", 0.699, 0.1396, 0.8557], ["O", 0.7007, 0.6156, 0.8473], ["O", 0.9959, 0.9864, 0.9658], ["O", 0.8351, 0.1671, 0.6476], ["O", 0.5698, 0.8531, 0.7928], ["O", 0.4665, 0.8736, 0.8506], ["Sn", 0.2723, 0.9696, 0.9282], ["O", 0.8878, 0.6672, 0.7023], ["Sn", 0.1792, 0.984, 0.7809], ["O", 0.2302, 0.9293, 0.8818], ["O", 0.5144, 0.0473, 0.7017], ["Sn", 0.6527, 0.1532, 0.9373], ["O", 0.662, 0.5592, 0.916], ["O", 0.0513, 0.3169, 0.7436], ["O", 0.6684, 0.8323, 0.9628], ["O", 0.7504, 0.7133, 0.7867], ["La", 0.291, 0.4184, 0.7605], ["Sn", 0.2742, 0.2789, 0.6755], ["O", 0.372, 0.2982, 0.8671], ["Sn", 0.7821, 0.9089, 0.7991], ["O", 0.6537, 0.3107, 0.6472], ["Sn", 0.3396, 0.0192, 0.6783], ["O", 0.6531, 0.8367, 0.6486], ["O", 0.748, 0.0765, 0.9076], ["O", 0.5011, 0.5022, 0.9647], ["O", 0.6842, 0.4938, 0.7442], ["O", 0.1969, 0.1075, 0.9144], ["O", 0.1621, 0.3526, 0.9604], ["Sn", 0.1944, 0.5515, 0.9343], ["O", 0.0829, 0.1535, 0.6978], ["Sn", 0.8897, 0.7036, 0.8155], ["Sn", 0.6296, 0.3814, 0.7831], ["O", 0.3075, 0.4484, 0.7026], ["O", 0.0002, 0.9917, 0.6459], ["O", 0.4716, 0.4307, 0.7923]]}, "structure_after_r2scan": {"lattice_angstrom": [[9.228, 5.328, 0.0], [-9.228, 5.328, 0.0], [0.0, 0.0, 44.882]], "sites_fractional": [["Si", 0.9981, 0.5003, 0.611], ["Si", 0.1675, 0.8342, 0.609], ["Si", 0.9983, 0.997, 0.6106], ["Si", 0.1645, 0.3316, 0.6102], ["Si", 0.3337, 0.6657, 0.6118], ["Si", 0.3272, 0.1622, 0.6087], ["Si", 0.4942, 0.4936, 0.6126], ["Si", 0.6614, 0.8314, 0.6129], ["Si", 0.497, 1.0, 0.6093], ["Si", 0.6633, 0.3302, 0.61], ["Si", 0.8355, 0.666, 0.6118], ["Si", 0.8326, 0.1638, 0.6104], ["C", 0.1666, 0.6655, 0.5971], ["C", 0.332, 0.9994, 0.5954], ["C", 0.1637, 0.1658, 0.5958], ["C", 0.3323, 0.499, 0.5972], ["C", 0.4976, 0.8327, 0.5971], ["C", 0.4966, 0.3305, 0.5968], ["C", 0.6642, 0.6637, 0.5992], ["C", 0.8299, 0.9965, 0.5972], ["C", 0.6662, 0.165, 0.5964], ["C", 0.8308, 0.498, 0.5969], ["C", 0.9994, 0.8311, 0.5962], ["C", 0.9982, 0.3328, 0.5973], ["Si", 0.1668, 0.6662, 0.5548], ["Si", 0.333, 0.9997, 0.5538], ["Si", 0.166, 0.1667, 0.5543], ["Si", 0.3335, 0.5001, 0.555], ["Si", 0.4997, 0.8331, 0.5549], ["Si", 0.4994, 0.3334, 0.5546], ["Si", 0.6662, 0.666, 0.5557], ["Si", 0.8322, 0.999, 0.555], ["Si", 0.6669, 0.1662, 0.5544], ["Si", 0.8329, 0.4998, 0.5548], ["Si", 0.9995, 0.8326, 0.5545], ["Si", 0.9996, 0.3333, 0.5548], ["C", 0.1667, 0.5, 0.5406], ["C", 0.3333, 0.8333, 0.5406], ["C", 0.1667, 1.0, 0.5406], ["C", 0.3333, 0.3333, 0.5406], ["C", 0.5, 0.6667, 0.5406], ["C", 0.5, 0.1667, 0.5406], ["C", 0.6667, 0.5, 0.5406], ["C", 0.8333, 0.8333, 0.5406], ["C", 0.6667, 1.0, 0.5406], ["C", 0.8333, 0.3333, 0.5406], ["C", 0.0, 0.6667, 0.5406], ["C", 0.0, 0.1667, 0.5406], ["Si", 0.1667, 0.5, 0.4984], ["Si", 0.3333, 0.8333, 0.4984], ["Si", 0.1667, 1.0, 0.4984], ["Si", 0.3333, 0.3333, 0.4984], ["Si", 0.5, 0.6667, 0.4984], ["Si", 0.5, 0.1667, 0.4984], ["Si", 0.6667, 0.5, 0.4984], ["Si", 0.8333, 0.8333, 0.4984], ["Si", 0.6667, 1.0, 0.4984], ["Si", 0.8333, 0.3333, 0.4984], ["Si", 0.0, 0.6667, 0.4984], ["Si", 0.0, 0.1667, 0.4984], ["C", 0.1667, 0.6667, 0.4843], ["C", 0.3333, 0.0, 0.4843], ["C", 0.1667, 0.1667, 0.4843], ["C", 0.3333, 0.5, 0.4843], ["C", 0.5, 0.8333, 0.4843], ["C", 0.5, 0.3333, 0.4843], ["C", 0.6667, 0.6667, 0.4843], ["C", 0.8333, 0.0, 0.4843], ["C", 0.6667, 0.1667, 0.4843], ["C", 0.8333, 0.5, 0.4843], ["C", 0.0, 0.8333, 0.4843], ["C", 0.0, 0.3333, 0.4843], ["Si", 0.1667, 0.6667, 0.4423], ["Si", 0.3333, 0.0, 0.4423], ["Si", 0.1667, 0.1667, 0.4423], ["Si", 0.3333, 0.5, 0.4423], ["Si", 0.5, 0.8333, 0.4423], ["Si", 0.5, 0.3333, 0.4423], ["Si", 0.6667, 0.6667, 0.4423], ["Si", 0.8333, 0.0, 0.4423], ["Si", 0.6667, 0.1667, 0.4423], ["Si", 0.8333, 0.5, 0.4423], ["Si", 0.0, 0.8333, 0.4423], ["Si", 0.0, 0.3333, 0.4423], ["C", 1.0, 0.5, 0.4284], ["C", 0.1667, 0.8333, 0.4284], ["C", 0.0, 0.0, 0.4284], ["C", 0.1667, 0.3333, 0.4284], ["C", 0.3333, 0.6667, 0.4284], ["C", 0.3333, 0.1667, 0.4284], ["C", 0.5, 0.5, 0.4284], ["C", 0.6667, 0.8333, 0.4284], ["C", 0.5, 1.0, 0.4284], ["C", 0.6667, 0.3333, 0.4284], ["C", 0.8333, 0.6667, 0.4284], ["C", 0.8333, 0.1667, 0.4284], ["Si", 1.0, 0.5, 0.3862], ["Si", 0.1667, 0.8333, 0.3862], ["Si", 0.0, 0.0, 0.3862], ["Si", 0.1667, 0.3333, 0.3862], ["Si", 0.3333, 0.6667, 0.3862], ["Si", 0.3333, 0.1667, 0.3862], ["Si", 0.5, 0.5, 0.3862], ["Si", 0.6667, 0.8333, 0.3862], ["Si", 0.5, 1.0, 0.3862], ["Si", 0.6667, 0.3333, 0.3862], ["Si", 0.8333, 0.6667, 0.3862], ["Si", 0.8333, 0.1667, 0.3862], ["C", 0.1667, 0.6667, 0.3721], ["C", 0.3333, 0.0, 0.3721], ["C", 0.1667, 0.1667, 0.3721], ["C", 0.3333, 0.5, 0.3721], ["C", 0.5, 0.8333, 0.3721], ["C", 0.5, 0.3333, 0.3721], ["C", 0.6667, 0.6667, 0.3721], ["C", 0.8333, 0.0, 0.3721], ["C", 0.6667, 0.1667, 0.3721], ["C", 0.8333, 0.5, 0.3721], ["C", 0.0, 0.8333, 0.3721], ["C", 0.0, 0.3333, 0.3721], ["H", 0.1667, 0.6667, 0.3483], ["H", 0.3333, 0.0, 0.3483], ["H", 0.1667, 0.1667, 0.3483], ["H", 0.3333, 0.5, 0.3483], ["H", 0.5, 0.8333, 0.3483], ["H", 0.5, 0.3333, 0.3483], ["H", 0.6667, 0.6667, 0.3483], ["H", 0.8333, 0.0, 0.3483], ["H", 0.6667, 0.1667, 0.3483], ["H", 0.8333, 0.5, 0.3483], ["H", 0.0, 0.8333, 0.3483], ["H", 0.0, 0.3333, 0.3483], ["Si", 0.0026, 0.5033, 0.9989], ["Si", 0.1689, 0.8386, 0.9991], ["Si", 0.0014, 0.9989, 0.0009], ["Si", 0.1677, 0.3378, 0.9977], ["Si", 0.3394, 0.6697, 0.0008], ["Si", 0.3357, 0.1653, 0.9991], ["Si", 0.5017, 0.5016, 0.0011], ["Si", 0.6695, 0.8348, 0.9997], ["Si", 0.5001, 0.0, 0.0002], ["Si", 0.6677, 0.3352, 0.0007], ["Si", 0.8361, 0.6696, 0.0009], ["Si", 0.8325, 0.1683, 0.0001], ["C", 0.1693, 0.6691, 0.0126], ["C", 0.3349, 0.0006, 0.0142], ["C", 0.1696, 0.1707, 0.0126], ["C", 0.3337, 0.5004, 0.014], ["C", 0.5034, 0.8358, 0.0141], ["C", 0.5011, 0.3341, 0.0137], ["C", 0.6685, 0.6686, 0.0143], ["C", 0.8342, 0.0023, 0.0138], ["C", 0.6664, 0.168, 0.0139], ["C", 0.8357, 0.5009, 0.0136], ["C", 0.0022, 0.8336, 0.0148], ["C", 0.0011, 0.3358, 0.0128], ["Si", 0.1668, 0.667, 0.0555], ["Si", 0.3332, 0.9999, 0.056], ["Si", 0.1676, 0.1681, 0.0553], ["Si", 0.3328, 0.4994, 0.056], ["Si", 0.5006, 0.8337, 0.0561], ["Si", 0.4999, 0.3331, 0.056], ["Si", 0.667, 0.6674, 0.0562], ["Si", 0.833, 0.0001, 0.0559], ["Si", 0.6663, 0.1667, 0.0561], ["Si", 0.8341, 0.4999, 0.056], ["Si", 0.0006, 0.8333, 0.0563], ["Si", 0.0004, 0.3338, 0.0555], ["C", 0.1667, 0.5, 0.07], ["C", 0.3333, 0.8333, 0.07], ["C", 0.1667, 1.0, 0.07], ["C", 0.3333, 0.3333, 0.07], ["C", 0.5, 0.6667, 0.07], ["C", 0.5, 0.1667, 0.07], ["C", 0.6667, 0.5, 0.07], ["C", 0.8333, 0.8333, 0.07], ["C", 0.6667, 1.0, 0.07], ["C", 0.8333, 0.3333, 0.07], ["C", 0.0, 0.6667, 0.07], ["C", 0.0, 0.1667, 0.07], ["Si", 0.1667, 0.5, 0.1122], ["Si", 0.3333, 0.8333, 0.1122], ["Si", 0.1667, 1.0, 0.1122], ["Si", 0.3333, 0.3333, 0.1122], ["Si", 0.5, 0.6667, 0.1122], ["Si", 0.5, 0.1667, 0.1122], ["Si", 0.6667, 0.5, 0.1122], ["Si", 0.8333, 0.8333, 0.1122], ["Si", 0.6667, 1.0, 0.1122], ["Si", 0.8333, 0.3333, 0.1122], ["Si", 0.0, 0.6667, 0.1122], ["Si", 0.0, 0.1667, 0.1122], ["C", 0.1667, 0.6667, 0.1263], ["C", 0.3333, 0.0, 0.1263], ["C", 0.1667, 0.1667, 0.1263], ["C", 0.3333, 0.5, 0.1263], ["C", 0.5, 0.8333, 0.1263], ["C", 0.5, 0.3333, 0.1263], ["C", 0.6667, 0.6667, 0.1263], ["C", 0.8333, 0.0, 0.1263], ["C", 0.6667, 0.1667, 0.1263], ["C", 0.8333, 0.5, 0.1263], ["C", 0.0, 0.8333, 0.1263], ["C", 0.0, 0.3333, 0.1263], ["Si", 0.1667, 0.6667, 0.1683], ["Si", 0.3333, 0.0, 0.1683], ["Si", 0.1667, 0.1667, 0.1683], ["Si", 0.3333, 0.5, 0.1683], ["Si", 0.5, 0.8333, 0.1683], ["Si", 0.5, 0.3333, 0.1683], ["Si", 0.6667, 0.6667, 0.1683], ["Si", 0.8333, 0.0, 0.1683], ["Si", 0.6667, 0.1667, 0.1683], ["Si", 0.8333, 0.5, 0.1683], ["Si", 0.0, 0.8333, 0.1683], ["Si", 0.0, 0.3333, 0.1683], ["C", 1.0, 0.5, 0.1822], ["C", 0.1667, 0.8333, 0.1822], ["C", 0.0, 0.0, 0.1822], ["C", 0.1667, 0.3333, 0.1822], ["C", 0.3333, 0.6667, 0.1822], ["C", 0.3333, 0.1667, 0.1822], ["C", 0.5, 0.5, 0.1822], ["C", 0.6667, 0.8333, 0.1822], ["C", 0.5, 1.0, 0.1822], ["C", 0.6667, 0.3333, 0.1822], ["C", 0.8333, 0.6667, 0.1822], ["C", 0.8333, 0.1667, 0.1822], ["Si", 1.0, 0.5, 0.2244], ["Si", 0.1667, 0.8333, 0.2244], ["Si", 0.0, 0.0, 0.2244], ["Si", 0.1667, 0.3333, 0.2244], ["Si", 0.3333, 0.6667, 0.2244], ["Si", 0.3333, 0.1667, 0.2244], ["Si", 0.5, 0.5, 0.2244], ["Si", 0.6667, 0.8333, 0.2244], ["Si", 0.5, 1.0, 0.2244], ["Si", 0.6667, 0.3333, 0.2244], ["Si", 0.8333, 0.6667, 0.2244], ["Si", 0.8333, 0.1667, 0.2244], ["C", 0.1667, 0.6667, 0.2385], ["C", 0.3333, 0.0, 0.2385], ["C", 0.1667, 0.1667, 0.2385], ["C", 0.3333, 0.5, 0.2385], ["C", 0.5, 0.8333, 0.2385], ["C", 0.5, 0.3333, 0.2385], ["C", 0.6667, 0.6667, 0.2385], ["C", 0.8333, 0.0, 0.2385], ["C", 0.6667, 0.1667, 0.2385], ["C", 0.8333, 0.5, 0.2385], ["C", 0.0, 0.8333, 0.2385], ["C", 0.0, 0.3333, 0.2385], ["H", 0.1667, 0.6667, 0.2623], ["H", 0.3333, 0.0, 0.2623], ["H", 0.1667, 0.1667, 0.2623], ["H", 0.3333, 0.5, 0.2623], ["H", 0.5, 0.8333, 0.2623], ["H", 0.5, 0.3333, 0.2623], ["H", 0.6667, 0.6667, 0.2623], ["H", 0.8333, 0.0, 0.2623], ["H", 0.6667, 0.1667, 0.2623], ["H", 0.8333, 0.5, 0.2623], ["H", 0.0, 0.8333, 0.2623], ["H", 0.0, 0.3333, 0.2623], ["Sn", 0.2335, 0.7385, 0.736], ["O", 0.8534, 0.6677, 0.6484], ["O", 0.8361, 0.5197, 0.7971], ["Sn", 0.8001, 0.7185, 0.8864], ["O", 0.2841, 0.0454, 0.8205], ["La", 0.6603, 0.4733, 0.6892], ["O", 0.8541, 0.0908, 0.7743], ["O", 0.1706, 0.8454, 0.9629], ["O", 0.9265, 0.922, 0.8958], ["Sn", 0.8961, 0.6872, 0.7481], ["O", 0.6755, 0.3372, 0.9628], ["O", 0.0002, 0.9653, 0.81], ["O", 0.1471, 0.3629, 0.8063], ["O", 0.6289, 0.7714, 0.897], ["O", 0.0457, 0.2477, 0.8725], ["O", 0.7798, 0.3415, 0.9111], ["O", 0.6767, 0.2322, 0.771], ["O", 0.2917, 0.6461, 0.7778], ["O", 0.9535, 0.4102, 0.8409], ["O", 0.3895, 0.5612, 0.8394], ["O", 0.4263, 0.7661, 0.7199], ["Sn", 0.0469, 0.6882, 0.6738], ["O", 0.494, 0.0179, 0.6463], ["O", 0.3563, 0.6707, 0.9641], ["Sn", 0.9968, 0.1085, 0.7396], ["O", 0.8241, 0.1708, 0.9633], ["O", 0.3598, 0.5302, 0.9152], ["O", 0.0005, 0.5094, 0.6476], ["O", 0.0811, 0.4897, 0.8942], ["O", 0.1518, 0.6089, 0.6976], ["La", 0.4077, 0.3268, 0.9219], ["Sn", 0.8283, 0.52, 0.9375], ["Sn", 0.129, 0.7116, 0.8793], ["O", 0.9419, 0.6529, 0.9043], ["Sn", 0.6615, 0.9421, 0.8719], ["O", 0.3483, 0.1594, 0.963], ["Sn", 0.6772, 0.1689, 0.6713], ["O", 0.3208, 0.9295, 0.7601], ["O", 0.9926, 0.7643, 0.8543], ["La", 0.1068, 0.0513, 0.8584], ["O", 0.4127, 0.2315, 0.6967], ["La", 0.6054, 0.012, 0.7465], ["O", 0.9347, 0.8934, 0.7394], ["La", 0.9828, 0.1088, 0.93], ["O", 0.3358, 0.6672, 0.6484], ["O", 0.2522, 0.7495, 0.9164], ["La", 0.8482, 0.8884, 0.6838], ["O", 0.0249, 0.5924, 0.7478], ["La", 0.0226, 0.3572, 0.6898], ["O", 0.626, 0.6742, 0.6988], ["Sn", 0.5454, 0.6694, 0.9366], ["O", 0.5024, 0.002, 0.9634], ["Sn", 0.876, 0.2932, 0.8773], ["O", 0.1888, 0.1568, 0.7611], ["O", 0.1613, 0.3285, 0.6468], ["O", 0.5874, 0.3229, 0.8264], ["O", 0.1934, 0.8705, 0.7028], ["La", 0.4667, 0.1085, 0.8538], ["Sn", 0.1591, 0.4406, 0.8467], ["O", 0.8131, 0.0648, 0.714], ["Sn", 0.3951, 0.7365, 0.8163], ["O", 0.7902, 0.9149, 0.8451], ["O", 0.8357, 0.6651, 0.9649], ["La", 0.9458, 0.3751, 0.7836], ["Sn", 0.5002, 0.4489, 0.8372], ["O", 0.4752, 0.4726, 0.6496], ["O", 0.3086, 0.1467, 0.6456], ["O", 0.7934, 0.3347, 0.6977], ["O", 0.204, 0.6561, 0.8419], ["O", 0.4828, 0.1203, 0.9123], ["Sn", 0.4511, 0.6645, 0.6827], ["O", 0.1849, 0.8461, 0.646], ["O", 0.0047, 0.5113, 0.9605], ["O", 0.0445, 0.7785, 0.7838], ["O", 0.7084, 0.1395, 0.8545], ["O", 0.7041, 0.6106, 0.8485], ["O", 0.9986, 0.9873, 0.9656], ["O", 0.8323, 0.1659, 0.6477], ["O", 0.5802, 0.8674, 0.7942], ["O", 0.4709, 0.8751, 0.8517], ["Sn", 0.2775, 0.9747, 0.9293], ["O", 0.8971, 0.6779, 0.7026], ["Sn", 0.186, 0.9905, 0.7817], ["O", 0.2356, 0.9314, 0.8827], ["O", 0.5234, 0.0563, 0.7011], ["Sn", 0.6564, 0.1552, 0.9378], ["O", 0.6652, 0.5596, 0.916], ["O", 0.0632, 0.3277, 0.7435], ["O", 0.6696, 0.833, 0.9628], ["O", 0.7565, 0.7262, 0.7882], ["La", 0.3036, 0.4352, 0.7596], ["Sn", 0.2847, 0.2893, 0.6752], ["O", 0.3775, 0.2996, 0.8669], ["Sn", 0.7928, 0.9226, 0.8006], ["O", 0.654, 0.3186, 0.6465], ["Sn", 0.3453, 0.0263, 0.6779], ["O", 0.6476, 0.8294, 0.6493], ["O", 0.7524, 0.0809, 0.9075], ["O", 0.5027, 0.5015, 0.9646], ["O", 0.6964, 0.5058, 0.7445], ["O", 0.2015, 0.1113, 0.914], ["O", 0.1621, 0.3515, 0.9603], ["Sn", 0.1965, 0.5504, 0.9346], ["O", 0.0971, 0.1626, 0.6984], ["Sn", 0.8905, 0.7069, 0.8164], ["Sn", 0.6347, 0.3847, 0.7823], ["O", 0.3202, 0.4617, 0.7013], ["O", 0.0001, 0.9924, 0.6459], ["O", 0.4786, 0.4363, 0.7918]]}, "definitions": "The barrier for holes is the channel's valence edge less the insulator's, and that for electrons is the insulator's conduction edge less the channel's. By our own rule, the glass's valence edge passes over one filled level for every 20 anions, which in oxides usually puts it 0.2 to 0.7 eV under the highest, and with nitrogen can put it further. Its conduction edge passes over up to as many empty levels that are spread over fewer than ten atoms.", "run_times": ["r²SCAN and HSE06 on the channel's crystal (8 atoms): 8 s on 16 vCPUs (Intel Xeon).", "melt, quench and vibrations of the glass with PET-MAD, 6 runs (114 atoms): 973 to 2,774 s each on 4 vCPUs (AMD EPYC, Intel Xeon).", "r²SCAN relaxation of the glass in the DFT code, 6 runs (114 atoms): 178 to 932 s each on 16 vCPUs (AMD EPYC, Intel Xeon).", "levels of the glass in the DFT code, once with HSE06 and twice with dielectric-dependent PBE0, 6 runs (114 atoms): 423 to 770 s each on 16 vCPUs (AMD EPYC, Intel Xeon).", "melt and quench of the insulator on the channel with PET-MAD, 10 runs (277 atoms): 722 to 1,480 s each on 16 vCPUs (AMD EPYC, Intel Xeon).", "r²SCAN relaxation of the stack in the DFT code, 10 runs (373 atoms): 192 to 1,223 s each on 16 vCPUs (AMD EPYC, Intel Xeon)."]}